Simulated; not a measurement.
{"formula": "MnCu6Ga2", "space_group": "C2/m", "property": "Bader charges", "method": {"name": "r²SCAN, with Bader's analysis of the density", "program": "our DFT code", "known_error": "In our tests on over 100 crystals, our DFT code's and VASP's mean charges of an element differed by 0.01 e in the median, and by about 0.3 e at most, in perchlorates, where our DFT code's match a calculation with all the electrons."}, "notes": ["Sites are numbered by element in the order of the structure's list, and are given only where an element's atoms differ by 0.05 e or more.", "A Bader charge is not an oxidation state: in a salt it's usually smaller, and in an alloy it also counts how the atoms share the space.", "Our own script averages the atoms' charges, and gives any maximum of the density on a bond between two like atoms of a non-metal or metalloid to those atoms.", "Electrons between the atoms, as in an electride, count as an atom's unless the density has a maximum there.", "The remaining notes are on the crystal's structure and ground state.", "r²SCAN can give a metal moments that are too large, or that the real one lacks, and can choose the wrong order."], "caution": "The crystal's structure or ground state is in some doubt; see the notes after the results.", "values": {"mean_charges_e": {"Mn": 0.67, "Cu": -0.17, "Ga": 0.18}, "charges_of_unlike_sites_e": {"Cu1": -0.16, "Cu2": -0.22, "Cu3": -0.14}, "mean_basin_volumes_Å3": {"Mn": 11.3, "Cu": 12.8, "Ga": 14.6}}, "structure": {"cell": {"a": 8.125, "b": 3.733, "c": 7.778, "beta": 95.2}, "sites": [["Mn", "2a", 0, 0, 0], ["Cu", "4i", 0.2249, 0, 0.403], ["Cu", "4i", 0.3107, 0, 0.1042], ["Cu", "4i", 0.3841, 0, 0.7874], ["Ga", "4i", 0.0771, 0, 0.672]], "relaxed_in": "r²SCAN", "starting_structure": "a calculated one from the Alexandria database"}, "ground_state": {"method": "r²SCAN", "program": "our DFT code", "energy_above_hull_meV_per_atom": 85, "magnetic_order": "antiferromagnetic"}, "notes_on_the_results": {"notes": ["The remaining notes are on the crystal's structure and ground state.", "In its magnetic order, a distortion shifts atoms by up to 0.02 Å, which is averaged out in the structure that is given."]}, "run_times": {"this_property": ["Our DFT code, r²SCAN single point with Bader charges (36 atoms, 216 k-points, spin-polarised): 5.9 min on 16 vCPUs (Intel Xeon)."]}}